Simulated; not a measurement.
{"formula": "Ni14IrZn", "space_group": "Amm2", "property": "relaxed structure and formation energy", "method": {"name": "r²SCAN", "program": "dft", "known_error": "On magnetic metals in our tests, it missed measured formation enthalpies by 0.08 eV per atom and volumes by 2% on average. Its competing phases and elements may have used any of our builds. Put on one zero, their energies agreed within 0.13 meV per atom in nine of ten, but about one magnetic run in fifty ended in another state."}, "notes": ["A learned potential took the relaxation's first steps, and DFT finished it. No distortion of lower symmetry was looked for, except any that an order of spins or orbitals brings, so the crystal may be unstable against one.", "The values with spin–orbit coupling rest on a further run, with no atom moved and the spins started along c. All the others leave it out.", "The hull is built from a list of measured and predicted phases of these elements, in the same method. Most of those were relaxed by a learned potential and then loosely by DFT, which in a few left the potential's cell as it was.", "In our tests the cohesive energies of 22 transition metals missed by 0.4 eV per atom on average, and a compound carries its elements' errors in proportion.", "The states at the Fermi level are averaged over about 0.1 eV.", "A label such as Ni1 counts that element's sites, in the structure's order.", "The formation energy is relative to ferromagnetic fcc Ni, fcc Ir and hcp Zn.", "Our list of phases has no other structure of this formula, so none was compared.", "r²SCAN can give a metal moments that are too large, or that the real one lacks, and can choose the wrong order."], "values": {"formation_energy_eV_per_atom": -0.001, "energy_above_hull_meV_per_atom": 34, "cohesive_energy_eV_per_atom": 4.61, "band_gap_eV": 0.0, "states_at_fermi_level_per_eV_per_atom": 1.13, "unenhanced_sommerfeld_coefficient_mJ_per_K2_per_mol_of_atoms": 2.65, "density_g_per_cm3": 10.21, "volume_Å3_per_atom": 10.97, "magnetic_order": "ferromagnetic", "kind_of_order_is_decided_in_this_method": true, "net_moment_μB_per_formula_unit": 10.1, "formation_energy_with_spin_orbit_eV_per_atom": -0.002, "band_gap_with_spin_orbit_eV": 0.0, "states_at_fermi_level_with_spin_orbit_per_eV_per_atom": 1.13, "dimensions_of_bonding": 3, "is_polar": true, "nearest_neighbours_Å": {"Ni–Ni": 2.45, "Ni–Ir": 2.49, "Ni–Zn": 2.49}, "neighbours": {"Ni1, Ni2 and Ni5": "12 Ni at 2.45 to 2.51 Å [anticuboctahedron]", "Ni3": "11 Ni at 2.47 to 2.52 Å and 1 Zn at 2.52 Å [cuboctahedron]", "Ni4": "11 Ni at 2.47 to 2.51 Å and 1 Ir at 2.51 Å [cuboctahedron]", "Ni6": "8 Ni (1 at 2.48, 3 at 2.51 and 4 at 2.52 Å), 2 Ir at 2.49 and 2.50 Å and 2 Zn at 2.49 and 2.50 Å [anticuboctahedron]", "Ni7": "10 Ni at 2.45 to 2.52 Å, 1 Zn at 2.53 Å and 1 Ir at 2.54 Å [cuboctahedron]", "Ir": "10 Ni at 2.49 to 2.54 Å and 2 Zn at 2.50 Å [anticuboctahedron]", "Zn": "10 Ni at 2.49 to 2.53 Å and 2 Ir at 2.50 Å [anticuboctahedron]"}, "lowest_mixture_of_other_formulas": [{"formula": "Ni", "share_of_atoms": 0.75}, {"formula": "NiIr", "space_group": "I4_1/amd", "share_of_atoms": 0.125, "formation_energy_eV_per_atom": -0.021, "structure_is_from": "Alexandria"}, {"formula": "NiZn", "space_group": "P4/mmm", "share_of_atoms": 0.125, "formation_energy_eV_per_atom": -0.254, "structure_is_from": "the Materials Project"}], "energy_above_that_mixture_meV_per_atom": 34}, "structure": {"cell": {"a": 8.141, "b": 4.991, "c": 8.643}, "sites": [["Ni", "2a", 0, 0, 0], ["Ni", "2a", 0, 0, 0.5005], ["Ni", "4c", 0.2461, 0, 0.1667], ["Ni", "4c", 0.2468, 0, 0.6659], ["Ni", "4d", 0, 0.2511, 0.2492], ["Ni", "4e", 0.5, 0.2487, 0.5829], ["Ni", "8f", 0.2447, 0.251, 0.9178], ["Ir", "2b", 0.5, 0, 0.8326], ["Zn", "2b", 0.5, 0, 0.333]], "relaxed_in": "r²SCAN", "before_relaxation": {"source": "a calculated one from the Alexandria database", "space_group": "Amm2", "cell": {"a": 8.227, "b": 5.046, "c": 8.746}, "sites": [["Ni", "2a", 0, 0, 0], ["Ni", "2a", 0, 0, 0.5003], ["Ni", "4c", 0.2457, 0, 0.1654], ["Ni", "4c", 0.2471, 0, 0.666], ["Ni", "4d", 0, 0.2499, 0.2497], ["Ni", "4e", 0.5, 0.2486, 0.5836], ["Ni", "8f", 0.2447, 0.2497, 0.9176], ["Ir", "2b", 0.5, 0, 0.8335], ["Zn", "2b", 0.5, 0, 0.3331]]}}, "run_times": {"relaxation_and_ground_state": ["The learned potential PET-OMat, first guess at the structure, which DFT may not use (16 atoms): 9 s on 4 vCPUs (AMD EPYC).", "r²SCAN single point, 2 runs (16 atoms): 49 s (256 k-points, light settings) and 62 s (48 k-points, spin-polarised) on 4 vCPUs (Intel Xeon).", "r²SCAN single point, 14 runs (16 atoms): from 20 s (256 k-points, spin-polarised, light settings) to 2.9 min (1,200 k-points, spin-polarised) on 16 vCPUs, summing to 13 min.", "r²SCAN relaxation, 2 runs (16 atoms): 31 s (256 k-points, 5 steps) and 77 s (240 k-points, spin-polarised, 4 steps) on 16 vCPUs (Intel Xeon).", "r²SCAN single point with band energies (16 atoms, 1,200 k-points, bands at 219 k-points, spin-polarised): 2.1 min on 16 vCPUs (AMD EPYC).", "r²SCAN single point with density of states (16 atoms, 108 k-points, 864-point k-mesh for the density of states, spin-polarised): 63 s on 16 vCPUs (Intel Xeon).", "r²SCAN+SOC single point with density of states (16 atoms, 108 k-points, 864-point k-mesh for the density of states): 5.6 min on 16 vCPUs (Intel Xeon).", "Together these used 6.5 vCPU-hours."]}}